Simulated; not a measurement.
{"title": "Co-reactant's ligand exchange, on α-cristobalite SiO₂(101) with 4.9 single silanols per nm²: first MoOCl₄ binds at O–H and loses Cl as HCl; and in this step H₂O replaces the grafted group's Cl with OH, releasing HCl", "sort": "co-reactant's ligand exchange", "process": "Steps of this sort occur in a co-reactant's half-cycle of atomic layer deposition. These molecules and this surface are one of many combinations that were calculated for comparison, and need not be a working process.", "equation": "O–MoOCl₃* + H₂O → O–MoOCl₂(OH)* + HCl", "notation": "A star marks what is bound to the surface. The atoms before a grafted atom count the surface's hydrogens that its ligands have taken, and it may be bonded to more.", "surface": "α-cristobalite SiO₂(101) with 4.9 single silanols per nm², carrying the product of O–H* + MoOCl₄ → O–MoOCl₃* + HCl. Its Mo atom is bonded to one O of the face's own", "molecules": ["MoOCl₄, tetrachlorooxomolybdenum", "H₂O, water", "HCl, hydrogen chloride"], "series": [{"series": "on α-cristobalite SiO₂(101) with 4.9 single silanols per nm²: first MOCl₄ binds at O–H and loses Cl as HCl; and in this step H₂O replaces the grafted group's Cl with OH, releasing HCl", "what_changes": "the central atom M", "here": "Mo"}, {"series": "on α-cristobalite SiO₂(101) with 4.9 single silanols per nm²: first a precursor of Mo binds at O–H and loses Cl as HCl; and in this step H₂O replaces the grafted group's Cl with OH, releasing HCl", "what_changes": "the rest of the precursor", "here": "MoOCl₄"}, {"series": "on α-cristobalite SiO₂(101) with 4.9 single silanols per nm²: first MoOCl₄ binds at O–H and loses Cl as HCl; and in this step HY replaces the grafted group's Cl with Y, releasing HCl", "what_changes": "the molecule HY", "here": "H₂O"}, {"series": "on α-cristobalite SiO₂(101) with 4.9 single silanols per nm²: first MoOCl₄ binds at O–H and loses Cl as HCl; and in this step H₂O replaces the grafted group's Cl with OH, releasing HCl, with or without a helper, whose own adsorption counts in energies from the gas", "what_changes": "the helping molecule", "here": "none"}], "method": {"slab": "The slab was cut from the bulk crystal, with two sheets of tetrahedra. Its lowest layers are held at the bulk's places, and their cut bonds are capped with H. Its top was annealed with the learned potential PET-MAD-S 1.6, and r²SCAN+rVV10 then chose among several forms. The cell has r²SCAN+rVV10's own lattice constants. For this record DFT relaxed all but the 40 held atoms of the slab's 116 (MoSi₃₂H₁₅O₆₅Cl₃), in a periodic cell of 12.86 by 12.86 Å at 99° (1.63 nm²) that is 25 Å high.", "dft": "Plane-wave PAW DFT in our DFT code, with a cutoff of 540 eV (around which the plane waves fade out), the Γ point alone, Gaussian smearing of 0.01 eV and a dipole correction. Each gas is one molecule in a box, at the same cutoff. Structures were converged on r²SCAN+rVV10's own forces, to 0.03 eV/Å unless a doubt says otherwise, by our optimiser, in which a learned potential only chooses the next point. Each energy is then a single point with a search for lower electronic states, magnetic ones included. The values in HSE06-D3(BJ), rev-vdW-DF2, RPBE and ωB97M-V are such single points on r²SCAN+rVV10's structures, and not those methods' own minima or saddles. RPBE has no dispersion term, so can put a state that dispersion binds, as it does a large adsorbed molecule, far too high.", "search": "Paths were searched with the potential PET-MAD (PET-MAD-S 1.6, learned from r²SCAN without spin), with D3(BJ) added. From 9 choices of reacting atoms it relaxed 212 poses with the bonds half made, tried to climb from 32 of them to saddles, and drove the bonds from 20 other starts, and found 24 paths, repeats included. The choices were of these sorts: at the grafted Mo, with the molecule's hydrogen going straight to the Cl; at the grafted Mo, with the molecule's proton passed on by an OH bonded to one Si. A second learned potential made 188 further searches for saddles and relaxed 200 poses of the adsorbed gas. 7 of the lowest paths were then tried in DFT. The record gives one that runs downhill from the gas if there is one, and otherwise the lowest, preferring those without side reactions. Each saddle has a negative curvature in DFT, and was followed down on both sides. A lower path, or another reaction altogether, may exist. Any barrier between the gas and the path's start wasn't searched for in DFT.", "clusters": "A value “on a cluster” is the slab's in ωB97M-V, plus the named method's less ωB97M-V's on H7Cl3MoO4Si, which is cut from each structure around the reacting atoms, with H on its 4 cut bonds. A gas is its own cluster. Those runs are our DFT code's, all-electron and scalar-relativistic, with the functionals in x2c-TZVPPall with added diffuse functions, and with no counterpoise correction. CCSD(T) is on restricted Hartree–Fock orbitals, with a frozen core and frozen natural orbitals, in x2c-TZVPPall, and MP2 adds the step to x2c-QZVPPall with diffuse functions, without extrapolating. Whatever the cluster leaves out, such as most of a molecule's binding by dispersion, stays the hybrid's. As a test of the cut, the change from r²SCAN+rVV10 to ωB97M-V in the barrier differs by 0.01 eV between cluster and slab, or 2% of that value.", "zero_point_terms": "They are harmonic, from the vibrations of 12 atoms at and around the reacting bonds, with all the others held. Each is for r²SCAN+rVV10's own states, and needn't suit a method whose value is between others.", "warnings": "The optimiser's points go through the program's interface for dynamics, which can warn of a trajectory's energy whenever the search jumps to an unrelated structure. A real change of electronic state at a given structure shows against its single point, and is then listed as a doubt."}, "known_errors": ["This sort of step missed our check against measurements. Against 4 measured apparent activation energies, of silanes with silica's OH and of water with Al–CH₃, with zero-point terms added, r²SCAN+rVV10 was off by 0.27 eV on average (31% of their mean size), and too low in 2. On the same structures the error was 0.26 eV (30%) in HSE06-D3(BJ), 0.28 eV (33%) in rev-vdW-DF2, 0.48 eV (56%) in RPBE. Of 5 differences over 0.3 eV between those cases, r²SCAN+rVV10 had the right sign in 3, and was off by 0.45 eV (55%) on average. One reference was measured in supercritical CO₂, and one is our slope through two measured rates. No barrier of a metal precursor, or on a nitride, was checked. As a rough test of energies, one molecule's ligand exchanges in r²SCAN+rVV10 released this share of a whole cycle's measured heat, which includes the film's condensation: 72% for Al₂O₃.", "In 97 random steps of this kind, searched with one potential, a second search with twice the tries found a path more than 0.1 eV lower, or one with no barrier, in 16, where barriers averaged 0.9 eV. Three slower ones hadn't ended, and neither search can find a mechanism that wasn't among its routes.", "On our structures, mostly of non-metals, VASP's single points repeated 133 of r²SCAN+rVV10's barriers to 0.008 eV on average (1% of their mean size), and 159 reaction energies to 0.012 eV (1%). A finer k-mesh moved such values by under 0.01 eV on average (under 1%), and by 0.17 eV at most.", "Energies are electronic ones, extrapolated to no smearing, with no zero-point, thermal or entropy terms and no spin–orbit coupling. They hold for this slab and coverage, and the slab's size wasn't varied for this case."], "reacting_bonds": {"site_and_mechanism": "at the grafted Mo, with the molecule's proton passed on by an OH bonded to one Si", "bonds_to_form": ["Mo112–O117", "H118–O100", "H104–Cl114"], "bonds_to_break": ["O117–H118", "O100–H104"], "bonds_free_to_break_or_stay": ["Mo112–Cl114"]}, "outcome": "One saddle was found on the path. The path's largest rise is from the adsorbed complex to the products apart.", "values": [{"quantity": "barrier", "definition": "The energy of the saddle less that of the adsorbed complex. The path itself starts 0.18 eV above the latter, and no barrier between those two was calculated.", "eV": {"r²SCAN+rVV10": 0.64, "CCSD(T) on a cluster": 0.87, "HSE06-D3(BJ)": 0.68, "rev-vdW-DF2": 0.54, "RPBE": 0.63, "ωB97M-V": 0.81}, "agreement": "The slab's 4 methods with dispersion span 0.27 eV, or 42% of r²SCAN+rVV10's value.", "zero_point_term_to_add_eV": {"r²SCAN+rVV10": -0.17}}, {"quantity": "saddle's energy from the gas", "definition": "The energy of the saddle less that of the reactants apart. It's negative where the saddle lies below the gas's level.", "eV": {"r²SCAN+rVV10": -0.32, "CCSD(T) on a cluster": -0.03, "HSE06-D3(BJ)": -0.18, "rev-vdW-DF2": -0.3, "RPBE": 0.14, "ωB97M-V": -0.08}, "agreement": "The slab's 4 methods with dispersion agree on the sign, and span 0.24 eV, or 75% of r²SCAN+rVV10's value. RPBE, without dispersion, has the opposite sign to r²SCAN+rVV10.", "zero_point_term_to_add_eV": {"r²SCAN+rVV10": -0.04}}, {"quantity": "reverse barrier", "definition": "The energy of the saddle less that of the path's end.", "eV": {"r²SCAN+rVV10": 0.01, "CCSD(T) on a cluster": 0.1, "HSE06-D3(BJ)": 0.05, "rev-vdW-DF2": 0.03, "RPBE": 0.11, "ωB97M-V": 0.1}, "agreement": "The slab's 4 methods with dispersion span 0.09 eV.", "zero_point_term_to_add_eV": {"r²SCAN+rVV10": -0.05}}, {"quantity": "largest rise", "definition": "Each method's own largest rise from one state to a later one, between the reactants and the products, among the states that it calculated. In r²SCAN+rVV10 it's from the adsorbed complex to the products apart.", "eV": {"r²SCAN+rVV10": 1.22, "CCSD(T) on a cluster": 1.22, "HSE06-D3(BJ)": 1.16, "rev-vdW-DF2": 1.03, "RPBE": 0.63, "ωB97M-V": 1.17}, "agreement": "The slab's 4 methods with dispersion span 0.19 eV, or 16% of r²SCAN+rVV10's value.", "zero_point_term_to_add_eV": {"r²SCAN+rVV10": -0.19}}, {"quantity": "adsorption energy", "definition": "The energy of the adsorbed complex less that of the reactants apart. It's negative where the gas binds, before it reacts. Only places near the reacting sites were searched.", "eV": {"r²SCAN+rVV10": -0.96, "CCSD(T) on a cluster": -0.9, "HSE06-D3(BJ)": -0.85, "rev-vdW-DF2": -0.84, "RPBE": -0.49, "ωB97M-V": -0.89}, "agreement": "The slab's 4 methods with dispersion agree on the sign, and span 0.12 eV, or 12% of r²SCAN+rVV10's value. RPBE, without dispersion, has the same sign as r²SCAN+rVV10.", "zero_point_term_to_add_eV": {"r²SCAN+rVV10": 0.13}}, {"quantity": "reaction energy", "definition": "The energy of the products apart less that of the reactants apart. It's negative where the step releases energy. The surface after was relaxed from this path's end, and may not be in its lowest form.", "eV": {"r²SCAN+rVV10": 0.25, "CCSD(T) on a cluster": 0.32, "HSE06-D3(BJ)": 0.31, "rev-vdW-DF2": 0.19, "RPBE": 0.04, "ωB97M-V": 0.27}, "agreement": "The slab's 4 methods with dispersion agree on the sign, and span 0.12 eV, or 48% of r²SCAN+rVV10's value. RPBE, without dispersion, has the same sign as r²SCAN+rVV10.", "zero_point_term_to_add_eV": {"r²SCAN+rVV10": -0.06}}, {"quantity": "reaction energy to the lowest product found", "definition": "The same equation's energy, to the lowest product of a separate search over sites and conformers, which a learned potential proposed and DFT relaxed. No path to that product was calculated. This case's series take this value. Its route or site, before it relaxed: at the grafted Mo, with the molecule's hydrogen going straight to the Cl. In it Mo112 is bonded to O113, O117, O106, Cl114 and Cl116; O117 is bonded to H119 and Mo112.", "eV": {"r²SCAN+rVV10": -0.12, "HSE06-D3(BJ)": -0.04, "rev-vdW-DF2": -0.11, "RPBE": -0.01, "ωB97M-V": -0.15}, "agreement": "The slab's 4 methods with dispersion agree on the sign, and span 0.11 eV, or 92% of r²SCAN+rVV10's value."}, {"quantity": "reaction energy before anything leaves", "definition": "The energy of the path's end less that of the reactants apart.", "eV": {"r²SCAN+rVV10": -0.34, "CCSD(T) on a cluster": -0.13, "HSE06-D3(BJ)": -0.22, "rev-vdW-DF2": -0.33, "RPBE": 0.03, "ωB97M-V": -0.18}, "agreement": "The slab's 4 methods with dispersion agree on the sign, and span 0.16 eV, or 47% of r²SCAN+rVV10's value.", "zero_point_term_to_add_eV": {"r²SCAN+rVV10": 0.0}}, {"quantity": "desorption energy of what leaves", "definition": "The energy of the products apart less that of the path's end. It includes the surface's relaxation afterwards, and no barrier to it was searched for.", "eV": {"r²SCAN+rVV10": 0.59, "CCSD(T) on a cluster": 0.45, "HSE06-D3(BJ)": 0.53, "rev-vdW-DF2": 0.52, "RPBE": 0.01, "ωB97M-V": 0.46}, "agreement": "The slab's 4 methods with dispersion agree on the sign, and span 0.13 eV, or 22% of r²SCAN+rVV10's value.", "zero_point_term_to_add_eV": {"r²SCAN+rVV10": -0.07}}], "rate_constants": {"about": "log₁₀ of rates in s⁻¹ over one saddle at one site, by harmonic transition-state theory. Each takes its method's energies, and r²SCAN+rVV10's quantum vibrations of the atoms that the zero-point terms cover, with those under 50 cm⁻¹ raised to that. The spread is that of the methods with dispersion. It isn't the whole error, since tunnelling, other paths, anharmonic motion and the other atoms' entropy are left out. None is given where a barrier is too low for the theory, or from a molecule that the method binds by under 3kT. They haven't been checked against measurements, and aren't rates of growth or etching.", "tables": [{"of": "From the gas over the saddle. It's for a free site and an ideal gas at 1 Torr, and holds while adsorbed molecules mostly desorb again. None is given where they would mostly fill the site. The products lie above this saddle, so the whole step can be far slower.", "rates": [{"celsius": 100, "log10_per_second": {"r²SCAN+rVV10": null, "CCSD(T) on a cluster": 2.8, "HSE06-D3(BJ)": 4.8, "rev-vdW-DF2": null, "RPBE": 0.6, "ωB97M-V": 3.5}}, {"celsius": 200, "log10_per_second": {"r²SCAN+rVV10": null, "CCSD(T) on a cluster": 2.4, "HSE06-D3(BJ)": 4.0, "rev-vdW-DF2": null, "RPBE": 0.7, "ωB97M-V": 3.0}}, {"celsius": 300, "log10_per_second": {"r²SCAN+rVV10": 4.8, "CCSD(T) on a cluster": 2.2, "HSE06-D3(BJ)": 3.5, "rev-vdW-DF2": 4.6, "RPBE": 0.7, "ωB97M-V": 2.7}, "spread_in_decades": 2.6}, {"celsius": 400, "log10_per_second": {"r²SCAN+rVV10": 4.2, "CCSD(T) on a cluster": 2.0, "HSE06-D3(BJ)": 3.2, "rev-vdW-DF2": 4.1, "RPBE": 0.8, "ωB97M-V": 2.4}, "spread_in_decades": 2.2}]}, {"of": "From the adsorbed complex over the saddle. The molecule can desorb instead, so this doesn't rank gases by how readily they react. The products lie above this saddle, so the whole step can be far slower.", "rates": [{"celsius": 100, "log10_per_second": {"r²SCAN+rVV10": 6.0, "CCSD(T) on a cluster": 2.8, "HSE06-D3(BJ)": 5.5, "rev-vdW-DF2": 7.3, "RPBE": 6.1, "ωB97M-V": 3.6}, "spread_in_decades": 4.5}, {"celsius": 200, "log10_per_second": {"r²SCAN+rVV10": 7.2, "CCSD(T) on a cluster": 4.8, "HSE06-D3(BJ)": 6.8, "rev-vdW-DF2": 8.3, "RPBE": 7.3, "ωB97M-V": 5.4}, "spread_in_decades": 3.5}, {"celsius": 300, "log10_per_second": {"r²SCAN+rVV10": 8.1, "CCSD(T) on a cluster": 6.0, "HSE06-D3(BJ)": 7.7, "rev-vdW-DF2": 8.9, "RPBE": 8.1, "ωB97M-V": 6.6}, "spread_in_decades": 2.9}, {"celsius": 400, "log10_per_second": {"r²SCAN+rVV10": 8.6, "CCSD(T) on a cluster": 6.9, "HSE06-D3(BJ)": 8.4, "rev-vdW-DF2": 9.4, "RPBE": 8.7, "ωB97M-V": 7.4}, "spread_in_decades": 2.5}]}, {"of": "Backwards from the path's end over the saddle. The molecule can desorb instead, so this doesn't rank gases by how readily they react.", "rates": [{"celsius": 100, "log10_per_second": {"r²SCAN+rVV10": null, "CCSD(T) on a cluster": 11.5, "HSE06-D3(BJ)": null, "rev-vdW-DF2": null, "RPBE": null, "ωB97M-V": 11.4}}, {"celsius": 200, "log10_per_second": {"r²SCAN+rVV10": null, "CCSD(T) on a cluster": 11.6, "HSE06-D3(BJ)": null, "rev-vdW-DF2": null, "RPBE": null, "ωB97M-V": 11.6}}, {"celsius": 300, "log10_per_second": {"r²SCAN+rVV10": null, "CCSD(T) on a cluster": 11.7, "HSE06-D3(BJ)": null, "rev-vdW-DF2": null, "RPBE": null, "ωB97M-V": 11.7}}, {"celsius": 400, "log10_per_second": {"r²SCAN+rVV10": null, "CCSD(T) on a cluster": 11.8, "HSE06-D3(BJ)": null, "rev-vdW-DF2": null, "RPBE": null, "ωB97M-V": 11.8}}]}]}, "states": {"about": "All of these are r²SCAN+rVV10's, unless a key names another method. An atom's number is its place in the cell, and a bonded neighbour is any atom within about 1.3 times the sum of the covalent radii, which at a saddle can be a mere contact. Energies count from the surface before the step, with any arriving gas far away. An imaginary wavenumber is from DFT's curvature along a direction that the optimiser's model gave, so its size is a lower limit. Stiff vibrations are the harmonic ones above 1300 cm⁻¹, of the atoms around the reacting bonds alone. A slab's gap and edges are those of the whole thin slab at its k-points, surface states and underside included, so they aren't the material's own. Where a molecule has no bound empty level, its LUMO is a state of its box. The dipole is the whole cell's, and is positive where its positive end is on top.", "in_order": [{"state": "the surface before the step", "is": "a minimum", "lengths_Å": {"H104–Cl114": 2.28, "O100–H104": 0.97, "Mo112–Cl114": 2.33}, "stiff_vibrations_per_cm": [3704], "bonded_neighbours_Å": {"O100": "H104 0.97, Si76 1.63", "H104": "O100 0.97", "Mo112": "O113 1.65, O106 1.84, Cl115 2.31, Cl116 2.32, Cl114 2.33", "Cl114": "Mo112 2.33"}, "bader_charges_e": {"O100": -1.46, "H104": 0.62, "Mo112": 2.55, "Cl114": -0.49}, "gap_eV": {"r²SCAN+rVV10": 2.03, "HSE06-D3(BJ)": 2.95}, "band_edges_from_the_vacuum_eV": {"r²SCAN+rVV10": {"highest_filled": -8.14, "lowest_empty": -6.11}, "HSE06-D3(BJ)": {"highest_filled": -8.8, "lowest_empty": -5.85}}, "dipole_e_Å": -0.1}, {"state": "the arriving gas", "is": "a molecule of H₂O", "lengths_Å": {"O117–H118": 0.96}, "stiff_vibrations_per_cm": [1642, 3811, 3913], "bonded_neighbours_Å": {"O117": "H118 0.96, H119 0.96", "H118": "O117 0.96"}, "bader_charges_e": {"O117": -1.13, "H118": 0.57}, "homo_lumo_gap_eV": {"r²SCAN+rVV10": 7.22, "HSE06-D3(BJ)": 7.97}}, {"state": "the adsorbed complex", "is": "a minimum off the path, the lowest that was found with the gas whole, which may lie at another site", "energy_eV": -0.96, "lengths_Å": {"O117–H118": 0.98, "O117–Mo112": 2.34, "H119–O100": 1.83}, "stiff_vibrations_per_cm": [1677, 3503, 3564, 3822], "bonded_neighbours_Å": {"O100": "H104 0.96, Si76 1.63", "Mo112": "O113 1.66, O106 1.87, O117 2.34, Cl116 2.29, Cl114 2.35, Cl115 2.36", "O117": "H118 0.98, H119 0.98, Mo112 2.34", "H118": "O117 0.98", "H119": "O117 0.98"}, "bader_charges_e": {"O100": -1.45, "Mo112": 2.61, "O117": -1.24, "H118": 0.63, "H119": 0.64, "sum over the atoms from the gas": 0.03}, "gap_eV": {"r²SCAN+rVV10": 2.18, "HSE06-D3(BJ)": 3.03}, "dipole_e_Å": -0.44}, {"state": "the path's start", "is": "a minimum", "energy_eV": -0.78, "lengths_Å": {"Mo112–O117": 2.2, "H118–O100": 1.65, "H104–Cl114": 2.11, "O117–H118": 0.99, "O100–H104": 0.98, "Mo112–Cl114": 2.58}}, {"state": "the saddle", "is": "a saddle", "energy_eV": -0.32, "lengths_Å": {"Mo112–O117": 1.95, "H118–O100": 1.03, "H104–Cl114": 1.49, "O117–H118": 1.47, "O100–H104": 1.28, "Mo112–Cl114": 3.01}, "angles_deg": {"H118–O117–Mo112": 126, "Cl114–Mo112–O117": 78, "O117–H118–O100": 163, "H104–O100–H118": 94, "O100–H104–Cl114": 167, "Mo112–Cl114–H104": 89}, "imaginary_wavenumber_per_cm": 196, "stiff_vibrations_per_cm": [1452, 2576, 3452], "bonded_neighbours_Å": {"O100": "H118 1.03, Si76 1.65", "H104": "Cl114 1.49", "Mo112": "O113 1.65, O106 1.90, O117 1.95, Cl116 2.30, Cl115 2.30", "Cl114": "H104 1.49", "O117": "H119 0.98, Mo112 1.95", "H118": "O100 1.03"}, "bader_charges_e": {"O100": -1.45, "H104": 0.52, "Mo112": 2.65, "Cl114": -0.58, "O117": -1.17, "H118": 0.67}, "gap_eV": {"r²SCAN+rVV10": 2.36, "HSE06-D3(BJ)": 3.25}, "dipole_e_Å": -0.59}, {"state": "the path's end", "is": "a minimum", "energy_eV": -0.34, "lengths_Å": {"Mo112–O117": 1.92, "H118–O100": 1.0, "H104–Cl114": 1.36, "O117–H118": 1.61, "O100–H104": 1.53, "Mo112–Cl114": 3.18}, "stiff_vibrations_per_cm": [1917, 3103, 3386], "bonded_neighbours_Å": {"O100": "H118 1.00, Si76 1.63", "H104": "Cl114 1.36", "Mo112": "O113 1.65, O106 1.90, O117 1.92, Cl116 2.30, Cl115 2.31", "Cl114": "H104 1.36", "O117": "H119 0.98, Mo112 1.92", "H118": "O100 1.00"}, "bader_charges_e": {"O100": -1.47, "H104": 0.45, "Mo112": 2.65, "Cl114": -0.47, "O117": -1.16, "H118": 0.66}, "gap_eV": {"r²SCAN+rVV10": 2.34, "HSE06-D3(BJ)": 3.23}, "dipole_e_Å": -0.52}, {"state": "the surface after the step", "is": "a minimum", "lengths_Å": {"Mo112–O117": 1.86, "H118–O100": 0.97, "O117–H118": 1.77}, "stiff_vibrations_per_cm": [3132, 3582], "bonded_neighbours_Å": {"O100": "H118 0.97, Si76 1.60", "Mo112": "O113 1.66, O117 1.86, O106 1.91, Cl116 2.31, Cl115 2.33", "O117": "H119 1.00, Mo112 1.86", "H118": "O100 0.97"}, "bader_charges_e": {"O100": -1.49, "Mo112": 2.64, "O117": -1.13, "H118": 0.65}, "gap_eV": {"r²SCAN+rVV10": 2.31, "HSE06-D3(BJ)": 3.23}, "band_edges_from_the_vacuum_eV": {"r²SCAN+rVV10": {"highest_filled": -7.96, "lowest_empty": -5.65}, "HSE06-D3(BJ)": {"highest_filled": -8.61, "lowest_empty": -5.38}}, "dipole_e_Å": -0.36}, {"state": "the leaving gas", "is": "a molecule of HCl", "lengths_Å": {"H104–Cl114": 1.28}, "stiff_vibrations_per_cm": [2970], "bonded_neighbours_Å": {"H104": "Cl114 1.28", "Cl114": "H104 1.28"}, "bader_charges_e": {"H104": 0.29, "Cl114": -0.29}, "homo_lumo_gap_eV": {"r²SCAN+rVV10": 7.77, "HSE06-D3(BJ)": 8.29}}]}, "structures": {"about": "Positions in Å of the reacting groups and the atoms that hold them, with the vacuum along +z. The slab is periodic in its plane, so two bonded atoms may be printed a cell apart. The minima and saddles are r²SCAN+rVV10's.", "the path's start": "Si76 -0.47 1.04 12.37; O100 -0.35 1.53 13.92; H104 0.07 0.86 14.52; O106 3.22 2.12 14.19; Mo112 2.98 2.42 16.03; O113 3.42 4.03 16.07; Cl114 1.65 0.22 15.75; Cl115 4.89 1.37 16.60; Cl116 2.06 2.36 18.12; O117 1.02 3.21 15.42; H118 0.47 2.67 14.79; H119 0.87 4.14 15.17", "the saddle": "Si76 -0.45 1.01 12.37; O100 -0.37 1.38 13.98; H104 0.36 0.62 14.71; O106 3.19 2.18 14.23; Mo112 2.61 2.76 15.95; O113 3.23 4.29 16.04; Cl114 1.36 0.03 15.64; Cl115 4.31 1.48 16.83; Cl116 1.51 2.63 17.96; O117 0.90 3.19 15.10; H118 0.06 2.25 14.35; H119 0.57 4.11 15.02", "the path's end": "Si76 -0.45 1.01 12.38; O100 -0.43 1.41 13.97; H104 0.41 0.51 14.88; O106 3.19 2.19 14.24; Mo112 2.66 2.87 15.93; O113 3.33 4.39 15.97; Cl114 1.33 -0.01 15.74; Cl115 4.34 1.55 16.82; Cl116 1.62 2.78 17.98; O117 0.95 3.24 15.14; H118 0.02 2.23 14.32; H119 0.58 4.14 15.03"}, "run_times": ["search for the lowest product with the learned potential PET-MAD and D3(BJ), 2 runs (118 to 119 atoms): 657 to 896 s each on 16 vCPUs (AMD EPYC).", "first guesses at the step's saddles with the learned potential PET-MAD and D3(BJ), 2 runs (118 to 119 atoms): 315 to 585 s each on 16 vCPUs (AMD EPYC).", "relaxations with a learned potential, and not DFT, 3 runs (116 to 119 atoms): 19 to 28 s each on one shared H100.", "checks of the proposed structures with the learned potential PET-MAD and D3(BJ), 3 runs (118 to 119 atoms): 42 to 551 s each on 8 vCPUs (AMD EPYC).", "r²SCAN+rVV10 relaxation in our DFT code, with the learned potential PET-MAD choosing the steps, 16 runs (112 to 119 atoms): 32 to 110 s each on 16 vCPUs (AMD EPYC).", "r²SCAN+rVV10 single point in our DFT code, with a search for lower electronic states, 19 runs (112 to 119 atoms): 43 to 186 s each on 16 vCPUs (AMD EPYC, Intel Xeon).", "r²SCAN+rVV10 relaxation of a molecule in our DFT code, with the learned potential PET-MAD choosing the steps, 3 runs (2 to 6 atoms): 10 to 42 s each on 8 vCPUs (AMD EPYC, Intel Xeon).", "r²SCAN+rVV10 single point of a molecule in our DFT code, with a search for lower electronic states, 3 runs (2 to 6 atoms): 12 to 60 s each on 8 vCPUs (AMD EPYC).", "search for the step's paths with the learned potential PET-MAD and D3(BJ) (119 atoms): 7,337 s on 16 vCPUs (AMD EPYC).", "searches for saddles and their ends with a learned potential, and not DFT, 3 runs (119 atoms): 43 to 348 s each on one shared H100.", "turning groups about their bonds, with no energies: 2 s on 4 vCPUs (Intel Xeon).", "r²SCAN+rVV10 search for saddles and their ends in our DFT code, with the learned potential PET-MAD choosing the steps (119 atoms): 1,174 s on 16 vCPUs (AMD EPYC).", "rev-vdW-DF2 single point in our DFT code, with a search for lower electronic states, 2 runs (116 to 117 atoms): 54 to 69 s each on 16 vCPUs (AMD EPYC).", "RPBE single point in our DFT code, with a search for lower electronic states, 2 runs (116 to 117 atoms): 25 to 33 s each on 16 vCPUs (AMD EPYC).", "HSE06-D3(BJ) single point in our DFT code, with a search for lower electronic states, 2 runs (116 to 117 atoms): 12 to 16 s each on one H200.", "ωB97M-V single point in our DFT code, with a search for lower electronic states, 2 runs (116 to 117 atoms): 27 to 29 s each on one H200.", "rev-vdW-DF2 single point of a molecule in our DFT code, with a search for lower electronic states, 2 runs (2 to 3 atoms): 11 s each on 8 vCPUs (AMD EPYC).", "RPBE single point of a molecule in our DFT code, with a search for lower electronic states, 2 runs (2 to 3 atoms): 6 s each on 8 vCPUs (AMD EPYC).", "HSE06-D3(BJ) single point of a molecule in our DFT code, with a search for lower electronic states, 2 runs (2 to 3 atoms): 9 to 12 s each on 8 vCPUs (AMD EPYC).", "ωB97M-V single point of a molecule in our DFT code, with a search for lower electronic states, 2 runs (2 to 3 atoms): 27 to 34 s each on 8 vCPUs (AMD EPYC).", "rev-vdW-DF2 single points on 4 structures in our DFT code, with a search for lower electronic states (119 atoms): 194 s on 16 vCPUs (Intel Xeon).", "RPBE single points on 4 structures in our DFT code, with a search for lower electronic states (119 atoms): 149 s on 16 vCPUs (AMD EPYC).", "HSE06-D3(BJ) single points on 4 structures in our DFT code, with a search for lower electronic states (119 atoms): 62 s on one H200.", "ωB97M-V single points on 4 structures in our DFT code, with a search for lower electronic states (119 atoms): 99 s on one H200.", "r²SCAN+rVV10 force constants by finite differences in our DFT code, 5 runs (116 to 119 atoms): 666 to 882 s each on 16 vCPUs (AMD EPYC, Intel Xeon).", "r²SCAN+rVV10 force constants by finite differences in our DFT code, 2 runs (2 to 3 atoms): 23 to 35 s each on 8 vCPUs (AMD EPYC).", "single points of a molecule or a capped cluster in HSE06-D3(BJ), ωB97M-V, r²SCAN+rVV10, in a triple-zeta basis, in our DFT code, 7 runs (2 to 16 atoms): 4 to 32 s each on 8 vCPUs (AMD EPYC).", "CCSD(T) of a molecule or a capped cluster in a triple-zeta basis, with MP2 in a quadruple-zeta one, in our DFT code, 2 runs (13 to 14 atoms): 96 to 110 s each on 16 vCPUs (AMD EPYC).", "CCSD(T) of a molecule or a capped cluster in a triple-zeta basis, with MP2 in a quadruple-zeta one, in our DFT code, 2 runs (2 to 3 atoms): 4 to 5 s each on 8 vCPUs (AMD EPYC).", "CCSD(T) of a molecule or a capped cluster in a triple-zeta basis, with MP2 in a quadruple-zeta one, in our DFT code, 3 runs (16 atoms): 59 to 110 s each on 32 vCPUs (AMD EPYC, Intel Xeon)."]}